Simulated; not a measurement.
{"formula": "HgCd3Te4", "space_group": "I-42m", "property": "effective masses", "method": {"name": "r²SCAN+rVV10 without spin–orbit coupling or phonons, as the bare bands' conductivity masses, averaged over each edge's carriers at 300 K", "program": "The DFT code and BoltzTraP2 26.3.1", "known_error": "In our tests against HSE06 with spin–orbit coupling, r²SCAN's mean masses were 8% off for the electrons of 12 semiconductors and 13% off for the holes of nine, which were mostly too light."}, "notes": ["A carrier's mass is the harmonic mean over directions.", "The distance to the next band is the least at one k-point, among the states within 0.1 eV of the edge.", "Spin–orbit coupling on its heavy atoms can change the masses markedly.", "Spin–orbit coupling splits a degenerate valence top, and can make the holes' density-of-states mass lighter.", "The remaining notes are on the crystal's structure and ground state.", "Without spin–orbit coupling, a narrow gap in r²SCAN+rVV10 of a compound of Sb, Te, Hg or Tl can be too wide as well as too narrow.", "With spin–orbit coupling a gap in r²SCAN+rVV10 is usually too narrow, so it needn't be nearer the real one than the gap without."], "structure": {"cell": {"a": 6.518, "c": 13.042}, "sites": [["Hg", "2a", 0, 0, 0], ["Cd", "2b", 0, 0, 0.5], ["Cd", "4d", 0, 0.5, 0.25], ["Te", "8i", 0.2494, 0.2494, 0.3747]], "relaxed_in": "r²SCAN+rVV10", "starting_structure": "a calculated one from the Alexandria database"}, "values": {"electron_mass_mₑ": 0.073, "electron_masses_by_direction_mₑ": {"in the ab plane": 0.072, "along c": 0.074}, "electron_density_of_states_mass_mₑ": 0.067, "effective_density_of_conduction_states_at_300_K_per_cm3": 4.3e+17, "conduction_bottom_at": "Γ", "distance_to_the_next_conduction_band_eV": 1.85, "hole_mass_mₑ": 0.55, "hole_masses_by_direction_mₑ": {"in the ab plane": 0.55, "along c": 0.56}, "hole_density_of_states_mass_mₑ": 1.5, "effective_density_of_valence_states_at_300_K_per_cm3": 4.7e+19, "valence_top_at": "Γ", "distance_to_the_next_valence_band_eV": 0.0}, "ground_state": {"method": "r²SCAN+rVV10", "program": "dft", "energy_above_hull_meV_per_atom": 3, "magnetic_order": "none"}, "notes_on_the_results": {"notes": ["Three bands meet at the valence top."]}, "run_times": {"this_property": ["r²SCAN+rVV10 single point with band energies (8 atoms, 75 k-points, bands at 27 k-points): 15 s on 4 vCPUs (AMD EPYC).", "r²SCAN+rVV10 single point with band energies, 5 runs (8 atoms, 75 k-points): from 13 s (bands at 103 k-points) to 23 s (bands at 320 k-points) on 16 vCPUs (AMD EPYC), summing to 90 s.", "BoltzTraP2, band interpolation and Boltzmann transport (8 atoms, 4 bands, 610 irreducible k-points): 9 s on 4 vCPUs (AMD EPYC).", "Together these used 26 vCPU-minutes."]}}